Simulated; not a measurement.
{"series": "Ti(CH3)(Cp)* → Ti(CH3)* + (Cp)* (Cp is cyclopentadienyl, C5H5), on the clean faces of conductors", "what_changes": "the face", "about": "These values are gathered from the members' own records, and the series may have further members that aren't given here. A pair of members is compared in the methods that have both. The methods disagree on it if two put it in opposite orders, each by more than any stated margin, and it's otherwise too close to tell if one is within that margin. Signs are counted likewise. A percentage is null where the mean size is within the margin. Agreement between methods doesn't show that they're right.", "quantities": [{"quantity": "the reaction's energy, in eV", "methods_and_checks": ["Plane-wave PAW DFT. rev-vdW-DF2 made the structures and vibrations, from starts that learned potentials proposed, and r²SCAN+rVV10, optB88-vdW and RPBE are single points on those structures. optB88-vdW is close kin to rev-vdW-DF2, so their agreement shows little, and RPBE has no dispersion, so it binds large fragments too weakly. A star marks what is adsorbed. Each fragment is alone in its cell on a clean face, where a film that grows is crowded and rough. Energies are electronic, with no zero-point energy unless they say so. Against 9 binding energies of H, O and small molecules on Ru, Rh and Ir, derived from measurements, the mean absolute error was 0.33 eV (29% of the mean size) in rev-vdW-DF2, 0.49 (43%) in r²SCAN+rVV10, 0.33 (29%) in optB88-vdW and 0.29 (25%) in RPBE. In rev-vdW-DF2, all of them were too strong. RPBE's error is mostly that of NH₃ and two alkanes, which it binds too weakly or not at all. In rev-vdW-DF2, 7 differences between them of over 0.2 eV (0.61 on average) were 25% off, and 100% had the right sign. So rev-vdW-DF2 missed our pass mark (0.2 eV and 25%, with differences under 50% off and 85% right in sign). Trends between faces are barely tested. No measured case had a halogen, a precursor or a large ligand, or was on Mo or a compound. In all 26 whole reactions that were checked against tabulated enthalpies (of metal halides, carbonyls and RuO₄), all four methods put the way from the gaseous precursor to the film too far uphill, by a mean 1.6 to 1.9 eV a molecule (47% to 57% of the mean size). Their spread doesn't show this error, and how it's shared among the steps is unknown."], "members": [{"member": "Al₃Ti(110)", "rev-vdW-DF2": 1.29, "r²SCAN+rVV10": 1.25, "optB88-vdW": 1.25, "RPBE": 1.19}, {"member": "C49-TiSi₂(021)", "rev-vdW-DF2": 1.06, "r²SCAN+rVV10": 1.12, "optB88-vdW": 1.06, "RPBE": 1.07}, {"member": "C54-TiSi₂(111)", "note": "(Cp)* moves an atom of the slab by 1.39 Å, so it doesn't simply lie on the face as that was cut.", "rev-vdW-DF2": 0.67, "r²SCAN+rVV10": 0.71, "optB88-vdW": 0.52, "RPBE": 0.4}, {"member": "C54-TiSi₂(131)", "rev-vdW-DF2": 0.89, "r²SCAN+rVV10": 0.97, "optB88-vdW": 0.89, "RPBE": 0.94}, {"member": "TiN(100)", "rev-vdW-DF2": 1.94, "r²SCAN+rVV10": 1.96, "optB88-vdW": 1.88, "RPBE": 2.15}, {"member": "TiSi(210)", "rev-vdW-DF2": 1.45, "r²SCAN+rVV10": 1.58, "optB88-vdW": 1.44, "RPBE": 1.49}, {"member": "Ti₅Si₃(0001)", "note": "Ti(CH3)(Cp)* has no spin in r²SCAN+rVV10, which would make the slab a stronger magnet. Its energy includes rev-vdW-DF2's change with spin less the clean slab's, of -0.03 eV. Ti(CH3)(Cp)* had the program's warning on its electronic state: unconfirmed state. Ti(CH3)* has no spin in r²SCAN+rVV10, which would make the slab a stronger magnet. Its energy includes rev-vdW-DF2's change with spin less the clean slab's, of -0.05 eV. Ti(CH3)* had the program's warning on its electronic state: changed order, unconfirmed state. (Cp)* has no spin in r²SCAN+rVV10, which would make the slab a stronger magnet. Its energy includes rev-vdW-DF2's change with spin less the clean slab's, of -0.02 eV. (Cp)* had the program's warning on its electronic state: unconfirmed state.", "rev-vdW-DF2": 0.23, "r²SCAN+rVV10": 0.36, "optB88-vdW": 0.28, "RPBE": 0.15}], "agreement": {"margin": 0.05, "all methods but RPBE": {"on_each_member's_sign": {"agree": 7, "disagree": 0}, "on_each_pair's_order": {"agree": 21, "disagree": 0}}, "all methods": {"on_each_member's_sign": {"agree": 7, "disagree": 0}, "on_each_pair's_order": {"agree": 21, "disagree": 0}}, "r²SCAN+rVV10 against rev-vdW-DF2": {"on_each_member's_sign": {"agree": 7, "disagree": 0}, "on_each_pair's_order": {"agree": 21, "disagree": 0}, "mean_difference": 0.06, "mean_absolute_difference_as_percent_of_the_mean_size": 6.6, "mean_absolute_difference_in_changes_between_members_as_percent_of_their_mean_size": 10.9}, "optB88-vdW against rev-vdW-DF2": {"on_each_member's_sign": {"agree": 7, "disagree": 0}, "on_each_pair's_order": {"agree": 21, "disagree": 0}, "mean_difference": -0.03, "mean_absolute_difference_as_percent_of_the_mean_size": 4.1, "mean_absolute_difference_in_changes_between_members_as_percent_of_their_mean_size": 10.7}, "RPBE against rev-vdW-DF2": {"on_each_member's_sign": {"agree": 7, "disagree": 0}, "on_each_pair's_order": {"agree": 21, "disagree": 0}, "mean_difference": -0.02, "mean_absolute_difference_as_percent_of_the_mean_size": 10.1, "mean_absolute_difference_in_changes_between_members_as_percent_of_their_mean_size": 26.2}}}, {"quantity": "the barrier, as the rise from the reactants to the highest of them, the top and the products, in eV", "methods_and_checks": ["Plane-wave PAW DFT. rev-vdW-DF2 made the structures and vibrations, from starts that learned potentials proposed, and r²SCAN+rVV10, optB88-vdW and RPBE are single points on those structures. optB88-vdW is close kin to rev-vdW-DF2, so their agreement shows little, and RPBE has no dispersion, so it binds large fragments too weakly. A star marks what is adsorbed. Each fragment is alone in its cell on a clean face, where a film that grows is crowded and rough. Energies are electronic, with no zero-point energy unless they say so. Against 15 barriers of small molecules on Ru, Rh, Ir and NiAl, derived from measurements (three are those of functionals that match molecular beams, one of them RPBE), the mean absolute error was 0.41 eV (46% of the mean size) in rev-vdW-DF2, 0.50 (55%) in r²SCAN+rVV10, 0.35 (39%) in optB88-vdW and 0.16 (18%) in RPBE. On average rev-vdW-DF2 put the 7 from the gas 0.56 eV (77%) too low, the 5 splittings on the surface 0.29 eV (31%) too low and the 3 recombinations 0.28 eV (22%) too high. In rev-vdW-DF2, 29 differences between them of over 0.2 eV (0.87 on average) were 58% off, and 86% had the right sign. So rev-vdW-DF2 missed our pass mark (0.2 eV and 25%, with differences under 50% off and 85% right in sign). RPBE met it. Trends between faces are barely tested. No measured case had a halogen, a precursor or a large ligand, or was on Mo or a silicide. In all 26 whole reactions that were checked against tabulated enthalpies (of metal halides, carbonyls and RuO₄), all four methods put the way from the gaseous precursor to the film too far uphill, by a mean 1.6 to 1.9 eV a molecule (47% to 57% of the mean size). Their spread doesn't show this error, and how it's shared among the steps is unknown."], "members": [{"member": "Al₃Ti(110)", "note": "On a rigid slab the saddle has no imaginary mode, so its lowest one is left out of the rates. ", "rev-vdW-DF2": 1.83, "r²SCAN+rVV10": 1.98, "optB88-vdW": 1.77, "RPBE": 1.62}, {"member": "C49-TiSi₂(021)", "rev-vdW-DF2": 1.66, "r²SCAN+rVV10": 1.8, "optB88-vdW": 1.61, "RPBE": 1.54}, {"member": "C54-TiSi₂(111)", "note": "(Cp)* moves an atom of the slab by 1.39 Å, so it doesn't simply lie on the face as that was cut.", "rev-vdW-DF2": 1.47, "r²SCAN+rVV10": 1.55, "optB88-vdW": 1.37, "RPBE": 1.31}, {"member": "C54-TiSi₂(131)", "note": "On a rigid slab the saddle has no imaginary mode, so its lowest one is left out of the rates. The top moves an atom of the slab by 1.33 Å, so it doesn't simply lie on the face as that was cut. ", "rev-vdW-DF2": 1.89, "r²SCAN+rVV10": 1.85, "optB88-vdW": 1.74, "RPBE": 2.01}, {"member": "TiN(100)", "note": "On the lowest proposed path DFT couldn't converge this step's saddle, so the barrier is only an estimate, which may be too high or too low.", "r²SCAN+rVV10": 2.68, "optB88-vdW": 2.43, "RPBE": 2.66}, {"member": "TiSi(210)", "note": "On a rigid slab the saddle has no imaginary mode, so its lowest one is left out of the rates.", "rev-vdW-DF2": 1.75, "r²SCAN+rVV10": 1.85, "optB88-vdW": 1.71, "RPBE": 1.85}, {"member": "Ti₅Si₃(0001)", "note": "Ti(CH3)(Cp)* has no spin in r²SCAN+rVV10, which would make the slab a stronger magnet. Its energy includes rev-vdW-DF2's change with spin less the clean slab's, of -0.03 eV. Ti(CH3)(Cp)* had the program's warning on its electronic state: unconfirmed state. Ti(CH3)* has no spin in r²SCAN+rVV10, which would make the slab a stronger magnet. Its energy includes rev-vdW-DF2's change with spin less the clean slab's, of -0.05 eV. Ti(CH3)* had the program's warning on its electronic state: changed order, unconfirmed state. (Cp)* has no spin in r²SCAN+rVV10, which would make the slab a stronger magnet. Its energy includes rev-vdW-DF2's change with spin less the clean slab's, of -0.02 eV. (Cp)* had the program's warning on its electronic state: unconfirmed state. On a rigid slab the saddle has no imaginary mode, so its lowest one is left out of the rates. The top has no spin in r²SCAN+rVV10, which would make the slab a stronger magnet. Its energy includes rev-vdW-DF2's change with spin less the clean slab's, of -0.03 eV. The top had the program's warning on its electronic state: unconfirmed state.", "rev-vdW-DF2": 0.69, "r²SCAN+rVV10": 0.83, "optB88-vdW": 0.8, "RPBE": 0.88}]}]}